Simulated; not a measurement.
{"material": "amorphous SiO₂/largely crystalline HfO₂ with an oxide layer of 50% Ba and 50% Po", "family": "dipole layers between amorphous silica and largely crystalline hafnia", "design": {"dopant": "Ba", "codopant": "Po", "share": 50}, "added_cations_1e14_per_cm2": {"Ba": 3.63, "Po": 3.63}, "method": "Learned potentials made this structure. NEP89 quenched the two films, and PET-MAD relaxed them, and then, with every mass set to 25 u, melted the middle of the stack at 5000 K, held it at 3200 K for 4.5 ps, cooled it to 1400 K in 9 ps and then to 100 K, and relaxed it. r²SCAN at 500 eV (PAW, Γ point, dipole correction) then relaxed it for up to 12 steps, towards 0.12 eV/Å. Atoms tagged 0 stayed where the potentials put them, and those tagged 2 moved as one body. The undoped stacks' and crystalline oxides' values were calculated beforehand in the DFT code, with the same PAW files. A threshold shift is the vacuum step of a blank, which is the same stack with a layer of HfO₂, less this stack's.", "check_against_measurements": "This method missed its check: for six elements, differences between mean shifts were 0.32 V off, where 0.25 was allowed and predicting no change gives 0.44. That supports a large change's direction, and not its size. The other quantities are unchecked. No measured shift was compared for Ba. No measured shift was compared for Po.", "limits": "There is no silicon channel, gate metal or fixed charge, and the layer was put at the interface by hand. The potentials have no explicit long-range electrostatics. PET-MAD's energies favour large dipoles more than r²SCAN's do, so it probably exaggerates differences between layers. The slab's free faces can set its gap. The melt's height is fixed by an assumed volume for each oxide, which the added thickness mostly repeats.", "note": "This is one small glass. Its step scatters from glass to glass by 0.6 to 1.2 V, depending on the layer, so only the mean of many is a prediction. A state's shares are as the DFT code divides it among the atoms, and another division would give other shares.", "zero_of_the_shifts": "The blank only adds HfO₂ to HfO₂, which should shift nothing, yet its vacuum step lies 0.26 ± 0.05 V from that of the stack with no layer, for an unknown cause. So the zero of these shifts is unsure by about that much, and those from the blank were mostly more negative than the measured ones.", "threshold_shift_of_all_cells_V": {"mean": -1.152, "standard_error": 0.073, "cells": 127, "mean_from_the_stack_with_no_layer": -0.888}, "r2SCAN": {"vacuum_step_hafnia_less_silica_eV": 0.996, "slab_gap_eV": 2.436, "highest_filled_state_shares": {"Si": 0.0, "O": 0.94, "Hf": 0.06, "Ba": 0.0, "Po": 0.0}, "lowest_empty_state_shares": {"Si": 0.04, "O": 0.5, "Hf": 0.0, "Ba": 0.0, "Po": 0.46}, "threshold_shift_V": -2.156, "largest_force_left_eV_per_angstrom": 0.058, "dopants": {"Ba": {"effective_coordination_number": 6.11, "oxygen_bond_angstrom": 2.697, "share_of_its_oxygens_on_Si": 0.3, "share_of_its_oxygens_on_Hf": 0.8}, "Po": {"effective_coordination_number": 4.0, "oxygen_bond_angstrom": 2.092, "share_of_its_oxygens_on_Si": 0.24, "share_of_its_oxygens_on_Hf": 0.71}}, "Si_O_Si_bridges": 42, "oxygens_on_one_Si": 12, "O_O_bonds": 0}, "structure_from_the_learned_potentials": {"cell_angstrom": [10.5, 10.5, 30.0], "elements": "Si Si O O Si O Si O Si Si O O O O O O Si O O Si O O Si O O O O O Si O O O O Si O O Si Si O O Si O Si Si O O Si Si O O O O O O Si O O O O O O O Si O O Si O Si Si O O Si O O O O O O Hf O Hf O O O Hf O O O O O O O Hf O O Hf O O O Hf O Hf Hf Hf Hf O Hf O Hf Hf O Hf O O O O O Hf O O Hf Hf O O Hf Hf O O O O O O O O O Hf Hf O O O Hf O Hf Hf O O Ba O Po Po O O Ba O O O Po O Ba Po Ba O O O", "tags": "01010000111000011101111001001111111001100001110001010110001110011110111022211112211121111122122211112122122121122121211221212111121112221121111211111111111111111111", "positions_angstrom": [[4.026, 0.804, 6.298], [0.071, 4.151, 11.673], [7.85, 9.579, 5.452], [7.995, 6.329, 10.114], [6.425, 9.243, 6.21], [7.815, 1.216, 8.666], [9.622, 6.257, 6.127], [5.628, 2.714, 8.945], [6.009, 5.156, 13.574], [1.76, 1.69, 11.399], [4.975, 4.083, 12.84], [0.784, 2.546, 5.607], [5.471, 4.987, 5.658], [0.204, 5.222, 5.427], [9.85, 6.064, 7.746], [6.042, 7.979, 10.537], [7.22, 2.552, 9.313], [1.928, 9.522, 9.24], [6.724, 6.075, 7.719], [7.203, 5.387, 9.071], [0.006, 4.6, 10.052], [3.784, 3.735, 10.478], [4.249, 3.036, 11.874], [9.876, 7.841, 5.78], [8.093, 5.905, 5.618], [5.071, 6.046, 14.547], [2.8, 4.302, 5.546], [1.184, 4.244, 7.62], [7.141, 7.066, 11.289], [9.737, 10.067, 12.322], [1.355, 6.665, 9.111], [2.21, 1.637, 9.825], [7.512, 2.42, 10.907], [4.747, 4.044, 9.222], [5.778, 5.126, 9.823], [3.598, 0.368, 7.831], [8.024, 10.09, 8.575], [1.767, 8.022, 9.939], [6.609, 6.058, 12.387], [4.524, 2.376, 6.142], [1.084, 0.961, 5.91], [5.212, 10.276, 5.826], [9.383, 9.387, 6.022], [8.408, 9.555, 11.601], [1.233, 5.02, 12.41], [4.608, 8.844, 13.028], [1.238, 4.073, 6.008], [2.177, 0.593, 8.62], [4.113, 4.438, 7.799], [7.132, 1.918, 13.576], [6.049, 7.687, 5.811], [3.246, 7.676, 10.578], [2.629, 0.649, 5.43], [8.45, 9.515, 10.0], [6.794, 1.572, 12.078], [6.734, 9.429, 7.812], [9.28, 9.691, 7.627], [1.032, 0.646, 7.498], [7.915, 3.938, 8.807], [2.852, 2.405, 12.39], [0.789, 8.277, 11.242], [10.432, 10.447, 5.329], [4.257, 4.004, 6.242], [7.094, 10.458, 11.952], [9.29, 4.162, 12.647], [0.757, 9.44, 12.409], [1.726, 0.174, 11.934], [0.467, 5.274, 8.64], [2.797, 2.798, 19.27], [8.156, 8.041, 12.132], [1.474, 2.788, 20.206], [6.55, 6.152, 6.125], [5.35, 9.935, 23.859], [7.816, 8.515, 22.517], [2.8, 10.058, 23.972], [10.247, 1.834, 17.746], [8.646, 5.468, 18.026], [0.098, 8.34, 21.942], [3.651, 0.572, 17.708], [10.323, 10.086, 24.015], [9.652, 1.512, 23.663], [1.371, 7.915, 17.906], [0.002, 5.038, 21.809], [6.086, 8.251, 17.893], [9.419, 4.849, 23.53], [1.215, 8.956, 13.84], [9.765, 9.862, 18.548], [3.03, 4.305, 14.899], [3.652, 8.074, 16.031], [9.424, 3.474, 19.548], [2.912, 6.716, 23.9], [7.84, 4.664, 22.346], [6.09, 1.548, 19.728], [0.416, 3.175, 23.809], [8.285, 6.541, 23.99], [6.572, 10.12, 22.289], [2.595, 2.375, 17.71], [4.044, 0.922, 15.786], [5.259, 5.038, 21.865], [9.886, 5.449, 19.743], [5.38, 1.459, 22.054], [5.14, 8.439, 19.716], [4.055, 8.398, 23.411], [1.745, 3.171, 22.283], [8.716, 3.0, 14.476], [2.568, 8.425, 21.997], [1.456, 10.121, 22.366], [7.965, 2.818, 16.356], [4.107, 1.212, 23.663], [9.99, 1.492, 19.785], [3.953, 6.772, 19.738], [9.477, 8.19, 23.567], [0.225, 6.601, 23.871], [1.306, 6.577, 20.1], [2.645, 4.963, 22.056], [6.25, 3.489, 19.34], [5.633, 1.902, 24.671], [5.395, 5.2, 19.777], [0.992, 10.348, 20.376], [8.502, 3.121, 24.371], [6.781, 6.49, 22.473], [9.405, 3.748, 17.391], [7.891, 1.031, 22.942], [10.465, 1.518, 21.928], [4.174, 5.099, 23.565], [5.314, 7.04, 16.368], [7.953, 10.06, 16.613], [5.214, 8.401, 21.801], [9.33, 7.395, 19.766], [3.331, 3.176, 23.734], [6.238, 10.05, 20.307], [3.44, 4.298, 19.374], [1.386, 6.557, 15.123], [5.404, 6.928, 23.847], [2.585, 1.307, 22.142], [1.538, 6.625, 22.302], [9.897, 0.209, 16.562], [6.588, 6.699, 20.374], [5.863, 4.454, 24.351], [3.709, 9.427, 18.829], [1.632, 8.517, 15.891], [1.51, 10.403, 16.558], [0.398, 8.583, 19.615], [6.692, 2.968, 23.432], [5.627, 1.01, 17.888], [9.802, 1.323, 14.867], [9.374, 6.465, 14.318], [10.062, 4.129, 15.489], [2.43, 6.066, 18.374], [8.225, 8.195, 17.44], [0.692, 4.894, 18.259], [7.17, 4.512, 14.432], [6.003, 10.199, 14.936], [5.194, 1.711, 11.74], [0.426, 2.532, 11.561], [7.215, 7.484, 15.699], [4.514, 9.204, 11.141], [8.092, 1.282, 20.086], [5.468, 3.288, 16.468], [2.704, 5.856, 13.777], [1.83, 2.163, 15.111], [5.203, 5.58, 17.637], [10.023, 8.59, 16.024], [3.915, 1.686, 19.663]]}, "structure_after_r2SCAN": {"cell_angstrom": [10.5, 10.5, 30.0], "elements": "Si Si O O Si O Si O Si Si O O O O O O Si O O Si O O Si O O O O O Si O O O O Si O O Si Si O O Si O Si Si O O Si Si O O O O O O Si O O O O O O O Si O O Si O Si Si O O Si O O O O O O Hf O Hf O O O Hf O O O O O O O Hf O O Hf O O O Hf O Hf Hf Hf Hf O Hf O Hf Hf O Hf O O O O O Hf O O Hf Hf O O Hf Hf O O O O O O O O O Hf Hf O O O Hf O Hf Hf O O Ba O Po Po O O Ba O O O Po O Ba Po Ba O O O", "tags": "01010000111000011101111001001111111001100001110001010110001110011110111022211112211121111122122211112122122121122121211221212111121112221121111211111111111111111111", "positions_angstrom": [[4.026, 0.804, 6.298], [-0.078, 4.184, 11.662], [7.85, 9.579, 5.452], [7.892, 6.367, 10.138], [6.425, 9.243, 6.21], [7.815, 1.216, 8.666], [9.622, 6.257, 6.127], [5.628, 2.714, 8.945], [5.673, 5.288, 13.486], [1.588, 1.706, 11.355], [4.694, 4.131, 12.825], [0.784, 2.546, 5.607], [5.471, 4.987, 5.658], [0.204, 5.222, 5.427], [9.85, 6.064, 7.746], [5.916, 8.069, 10.411], [7.211, 2.553, 9.319], [1.939, 9.521, 9.222], [6.724, 6.075, 7.719], [7.17, 5.386, 9.086], [-0.044, 4.637, 10.035], [3.668, 3.755, 10.401], [4.05, 3.071, 11.829], [9.876, 7.841, 5.78], [8.093, 5.905, 5.618], [4.728, 6.16, 14.45], [2.8, 4.302, 5.546], [1.184, 4.244, 7.62], [6.941, 7.126, 11.228], [9.557, 10.091, 12.305], [1.355, 6.666, 9.079], [2.124, 1.652, 9.803], [7.414, 2.425, 10.919], [4.717, 4.022, 9.221], [5.738, 5.11, 9.809], [3.598, 0.368, 7.831], [8.024, 10.09, 8.575], [1.694, 8.026, 9.931], [6.238, 6.169, 12.267], [4.524, 2.376, 6.142], [1.084, 0.961, 5.91], [5.212, 10.276, 5.826], [9.383, 9.387, 6.022], [8.231, 9.582, 11.592], [1.105, 4.98, 12.441], [4.512, 8.962, 12.936], [1.238, 4.073, 6.008], [2.177, 0.593, 8.62], [4.113, 4.438, 7.799], [6.789, 1.968, 13.535], [6.049, 7.687, 5.811], [3.124, 7.71, 10.671], [2.629, 0.649, 5.43], [8.396, 9.501, 9.997], [6.582, 1.596, 12.028], [6.734, 9.429, 7.812], [9.28, 9.691, 7.627], [1.032, 0.646, 7.498], [7.904, 3.946, 8.825], [2.67, 2.423, 12.342], [0.609, 8.315, 11.13], [10.432, 10.447, 5.329], [4.257, 4.004, 6.242], [6.911, 10.499, 11.85], [9.088, 4.212, 12.549], [0.567, 9.45, 12.323], [1.535, 0.184, 11.855], [0.467, 5.274, 8.64], [2.174, 2.995, 19.152], [7.932, 8.079, 12.122], [0.851, 3.009, 20.085], [6.55, 6.152, 6.125], [4.659, 10.175, 23.752], [7.125, 8.755, 22.409], [2.109, 10.298, 23.865], [9.711, 1.98, 17.674], [8.095, 5.658, 17.806], [-0.594, 8.571, 21.814], [3.032, 0.8, 17.569], [9.632, 10.326, 23.908], [8.961, 1.752, 23.555], [0.849, 8.09, 17.825], [-0.689, 5.276, 21.686], [5.589, 8.457, 17.786], [8.728, 5.089, 23.422], [1.011, 8.926, 13.737], [9.21, 9.961, 18.394], [2.701, 4.519, 15.01], [3.189, 8.127, 15.84], [8.8, 3.68, 19.434], [2.22, 6.956, 23.793], [7.149, 4.904, 22.238], [5.474, 1.746, 19.594], [-0.276, 3.415, 23.702], [7.594, 6.781, 23.883], [5.88, 10.36, 22.182], [1.97, 2.615, 17.581], [3.499, 1.168, 15.661], [4.584, 5.265, 21.748], [9.279, 5.652, 19.624], [4.688, 1.699, 21.946], [4.547, 8.646, 19.586], [3.364, 8.638, 23.303], [1.054, 3.411, 22.176], [8.353, 3.118, 14.387], [1.877, 8.665, 21.889], [0.765, 10.361, 22.259], [7.521, 2.949, 16.214], [3.416, 1.452, 23.556], [9.374, 1.703, 19.698], [3.331, 6.985, 19.585], [8.786, 8.43, 23.46], [-0.466, 6.841, 23.764], [0.676, 6.772, 20.005], [1.954, 5.203, 21.948], [5.628, 3.693, 19.224], [4.941, 2.142, 24.564], [4.769, 5.395, 19.689], [0.351, 10.572, 20.254], [7.811, 3.361, 24.264], [6.09, 6.73, 22.365], [8.916, 3.912, 17.302], [7.2, 1.271, 22.834], [9.785, 1.749, 21.816], [3.483, 5.339, 23.457], [4.896, 7.201, 16.274], [7.492, 10.251, 16.486], [4.526, 8.626, 21.676], [8.734, 7.603, 19.554], [2.64, 3.416, 23.626], [5.578, 10.272, 20.19], [2.841, 4.482, 19.284], [0.91, 6.642, 15.197], [4.712, 7.168, 23.74], [1.894, 1.547, 22.034], [0.847, 6.865, 22.195], [9.425, 0.382, 16.452], [5.956, 6.919, 20.242], [5.172, 4.694, 24.244], [3.143, 9.607, 18.601], [1.166, 8.668, 15.847], [1.063, 10.584, 16.458], [-0.151, 8.768, 19.535], [6.001, 3.208, 23.324], [5.051, 1.219, 17.748], [9.419, 1.442, 14.725], [8.916, 6.598, 14.4], [9.671, 4.228, 15.416], [1.853, 6.232, 18.268], [7.746, 8.395, 17.374], [0.104, 5.091, 18.17], [6.878, 4.671, 14.294], [5.504, 10.413, 14.986], [5.005, 1.758, 11.622], [0.255, 2.552, 11.496], [6.76, 7.664, 15.588], [4.395, 9.249, 11.066], [7.473, 1.458, 19.917], [5.011, 3.486, 16.391], [2.315, 6.045, 13.899], [1.375, 2.41, 14.959], [4.642, 5.772, 17.54], [9.584, 8.778, 15.872], [3.277, 1.851, 19.514]]}, "run_times": ["melt and quench of 2 cells with the learned potential PET-MAD, 64 runs (164 atoms): 2,503 to 6,316 s each on 4 vCPUs (AMD EPYC, Intel Xeon).", "r²SCAN relaxation, 127 runs (164 atoms): 469 to 2,619 s each on 16 vCPUs (AMD EPYC, Intel Xeon).", "HSE06 single point, 4 runs (164 atoms): 750 to 1,124 s each on 16 vCPUs (AMD EPYC, Intel Xeon)."]}